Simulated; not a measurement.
{"formula": "Eu3Ga2", "space_group": "C2/c", "property": "magnetic ground state among collinear orders", "method": {"name": "r²SCAN", "program": "dft", "known_error": "On compounds whose moments are Eu's in our tests, it told rightly whether a magnet has a net moment or is an antiferromagnet in 40 of 65, gave a net moment to 25 of the 51 antiferromagnets, and gave moments to all 6 that have no magnetic order. Its competing phases and elements may have used one too. Put on one zero, their energies agreed within 0.13 meV per atom in nine of ten, but about one magnetic run in fifty ended in another state."}, "notes": ["The moments are spins alone, and a site's is that within a sphere whose radius is about 0.4 of its atom's shortest bond.", "A label such as Eu1 counts that element's sites, in the structure's order.", "r²SCAN puts Eu's filled 4f levels too high, which narrows the gap of a compound of divalent Eu or closes it, and its volume can be 5% too small.", "r²SCAN can choose the wrong magnetic order in a metal."], "caution": "Some of these results are doubtful; see the notes after them.", "values": {"magnetic_order": "antiferromagnetic", "kind_of_order_is_decided_in_this_method": true, "net_moment_μB_per_formula_unit": 0.0, "site_moments_μB": {"Eu1": [6.94, -6.94], "Eu2": [6.88, -6.88]}, "list_of_orders": [{"order": "the ground state's order (spins opposed in half of the Eu1–Eu2 pairs at 3.36 Å, half of the Eu2–Eu2 pairs at 3.64 Å and none at 3.68 Å)", "energy_meV_per_magnetic_atom": -12.4}, {"order": "parallel spins", "energy_meV_per_magnetic_atom": 0}, {"order": "spins opposed in all of the Eu1–Eu2 pairs at 3.36 Å, all of the Eu2–Eu2 pairs at 3.64 Å and none at 3.68 Å", "energy_meV_per_magnetic_atom": 0.0}]}, "structure": {"cell": {"a": 8.487, "b": 8.438, "c": 8.414, "beta": 109.12}, "sites": [["Eu", "4e", 0, 0.1713, 0.25], ["Eu", "8f", 0.1981, 0.4619, 0.9656], ["Ga", "8f", 0.0944, 0.2062, 0.6607]], "relaxed_in": "r²SCAN", "starting_structure": "a measured one from the Crystallography Open Database"}, "ground_state": {"method": "r²SCAN", "program": "dft", "energy_above_hull_meV_per_atom": 0}, "notes_on_the_results": {"notes": ["By their coarse meshes of k-points, the list's energies can be several meV off.", "Its volume ends 6% smaller than in the measured structure from which it began, which is beyond the usual error.", "Learned potentials relaxed some other structures of this formula and put them higher, and DFT didn't calculate them, so one may still be lower.", "Spins are opposed in half of the Eu1–Eu2 pairs at 3.38 Å and in none of the Eu2–Eu2 pairs at 3.65 Å.", "This is the lowest state found from 21 collinear starts. The list's distances and energies, per Eu, are from rougher runs with fewer k-points, on the structure relaxed from parallel spins. With the two compared states relaxed and with the full k-points, this state lies 16.3 meV per Eu below parallel spins. The list leaves out further states, from +6.5 up.", "In its magnetic order, a distortion strains the crystal by up to 0.5% and shifts atoms by up to 0.02 Å, which is averaged out in the structure that is given."]}}